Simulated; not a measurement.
{"formula": "AgZn2AlS4", "space_group": "I-42m", "property": "large polarons", "method": {"name": "r²SCAN, by Fröhlich's model and Feynman's solution of it, from the band masses, the Born charges and the vibrations at Γ", "program": "dft", "known_error": "In our tests on six simple semiconductors and halides, the electrons' coupling lay within 20% of the value that follows from measurements in five (listed by Devreese, arXiv:cond-mat/0004497) and was half of it in CuCl (whose measured phonon we took from memory), and holes, edges of d or f bands and compounds of Pb, Bi or Po weren't tested."}, "notes": ["Masses are in electron masses, at the polar phonons' energy from each band edge, and α is the Fröhlich coupling. The model leaves out short-range forces, which can trap a carrier whatever its α.", "Here k is in the reciprocal vectors of the cell that is given.", "The remaining notes are on the crystal's structure and ground state.", "r²SCAN puts Cu's and Ag's filled d levels too high, so such a compound's gap is typically 0.6 to 1.1 eV too narrow, and can close."], "values": {"electron_frohlich_coupling": 0.549, "electron_polaron_binding_meV": 23, "electron_polaron_mass_m_e": 0.25, "hole_frohlich_coupling": 1.28, "hole_polaron_binding_meV": 55, "hole_polaron_mass_m_e": 1.6, "mean_longitudinal_polar_phonon_meV": 42}, "structure": {"cell": {"a": 5.538, "c": 10.63}, "sites": [["Ag", "2a", 0, 0, 0], ["Zn", "4d", 0, 0.5, 0.25], ["Al", "2b", 0, 0, 0.5], ["S", "8i", 0.2292, 0.2292, 0.3711]], "relaxed_in": "r²SCAN", "starting_structure": "a calculated one from the Alexandria database"}, "ground_state": {"method": "r²SCAN", "program": "dft", "energy_above_hull_meV_per_atom": 13, "magnetic_order": "none"}, "notes_on_the_results": {"notes": ["ε∞ is 5.40 and ε₀ is 8.27, and 1/ε∞ − 1/ε₀, as a mean over directions, is 0.0641. The longitudinal polar modes that screen most lie between 24 and 59 meV.", "Electrons, at Γ: the conductivity mass is 0.22, and α uses ⟨√m⟩² = 0.22. Summed over the polar modes, α is 0.55, and with a mean phonon of 42 meV the length √(ħ/2mω) is 20.3 Å. The polaron is bound by 23.3 meV, and its mass is 0.25.", "Holes, at Γ: the conductivity mass is 1.2, and α uses ⟨√m⟩² = 1.2. Summed over the polar modes, α is 1.28, and with a mean phonon of 42 meV the length √(ħ/2mω) is 8.7 Å. The polaron is bound by 54.5 meV, and its mass is 1.6. By direction and band, the masses run from about 0.32 to 2.2 or more, so one mass stands for them only roughly. Another valley at a point near k = (0.57, 0, 0), 0.10 eV further from the gap, is left out.", "Each band within 0.12 eV of an edge is calculated out to 0.4 Å⁻¹ from it, and interpolated smoothly between the calculated directions. The conductivity mass is from the carriers' mean squared speed in those bands, by Boltzmann's weights. Their kT is set to two fifths of the phonons' energy, so that a parabolic band's current would be carried at that energy.", "For the coupling and the range of masses, a band is taken as a parabola in each direction, which understates α and the polaron's mass where it flattens further out. Where it doesn't reach the phonons' energy, the parabola is fitted where it comes nearest to that, and is rough. In the coupling, a split-off band counts by its Boltzmann factor at 300 K, or is left out if it's over 0.04 eV away and flat in some direction. A polaron's mass is the conductivity mass times the factor that Feynman's whole solution gives for the ellipsoid that best fits its band."]}, "run_times": {"this_property": ["r²SCAN DFPT Γ-point phonons, permittivity and Born charges with their ground state (8 atoms, 5×5×5 k-mesh, further k-points of its own for the field's response): 22 s on 16 vCPUs (AMD EPYC).", "r²SCAN single point with band energies, 5 runs (8 atoms, 75 k-points): from 8 s (bands at 20 k-points) to 36 s (bands at 169 k-points) on 4 vCPUs, summing to 75 s.", "Together these used 11 vCPU-minutes."]}}